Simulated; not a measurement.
{"formula": "CoBr2", "space_group": "P-3m1", "property": "relaxed structure and ground state", "method": {"name": "LDA", "program": "dft", "in_general": "The crystal is relaxed with density functional theory in a plane-wave PAW code, using LDA, the local density approximation, with spin. DFT starts from a learned potential's guess (PET-MAD or PET-OMat) where that lies near the starting structure, and from the starting structure too where the guess goes far. A few collinear magnetic orders are tried wherever a moment survives, and the relaxation keeps the starting symmetry unless such an order lowers it. All this is at 0 K, for perfectly ordered crystals, without zero-point energy, spin–orbit coupling, a Hubbard U or long-range dispersion forces.", "caveats": ["The ground state's runs didn't search the filling of the open d or f shell, so a state of lower energy, perhaps with a gap, may have been missed.", "Its PAW files were made for PBE, and in tests two programs' LDA formation energies typically differed by 0.01 eV per atom, and by 0.02 in oxides."]}, "structure": {"cell": {"a": 3.535, "c": 5.611}, "sites": [["Co", "1a", 0, 0, 0], ["Br", "2d", "1/3", "2/3", 0.2333]], "relaxed_in": "LDA", "starting_structure": "a calculated one from the Materials Project", "before_relaxation": {"space_group": "P-3m1", "cell": {"a": 3.743, "c": 6.413}, "sites": [["Co", "1a", 0, 0, 0], ["Br", "2d", "1/3", "2/3", 0.222]]}}, "values": {"volume_Å3_per_atom": 20.23, "density_g_per_cm3": 5.98, "formation_energy_eV_per_atom": -0.231, "band_gap_eV": 0.0, "magnetic_order": "ferrimagnetic", "net_spin_moment_μB_per_formula_unit": 0.49, "largest_atomic_spin_moment_μB": 1.55}, "measured": ["Measured at an unlisted temperature: a = 3.728 Å and c = 6.169 Å (Wilkinson et al., Physical Review, 1959; COD 9016149). The relaxed volume is 18.2% smaller. Only the cell is compared, since that entry's coordinates are uncertain."], "notes_on_the_results": {"notes": ["Relaxed CoBr₂: space group P-3m1, 3 atoms in the primitive cell, 20.23 Å³ per atom, 5.98 g/cm³", "Neighbours: Co has 6 Br at 2.42 Å [CoBr₆ octahedron, angles 86 to 94°]. Br has 3 Co at 2.42 Å. The shortest Co–Co distance is 3.53 Å.", "The strongest bonds, judged by their lengths, form layers, and the shortest contact between those is Br–Br at 3.62 Å.", "Formation energy: −0.231 eV per atom, from ferromagnetic hcp Co (space group P6_3/mmc) and solid Br₂ (space group Cmce).", "Magnetism: ferrimagnetic, with a net moment of 0.49 μB per formula unit (μ₀M = 0.095 T). Spins are opposed in 2/3 of the Co–Co pairs at 3.53 Å. The moments within atomic spheres, whose radii are about 0.4 of each atom's shortest bond and so grow with it, are Co 1.55 and −0.76; Br 0.03 μB.", "This is the lowest state found from 22 collinear starts. On the structure relaxed from parallel spins, rougher runs with fewer k-points give the states these energies in meV per Co, by the share of Co–Co pairs that are opposed: this order (2/3 at 3.51 Å, all at 5.62 Å and 2/3 at 6.08 Å), −4.9; 2/3 at 3.51 Å, none at 5.62 Å and 1/3 at 6.08 Å, −0.2; parallel (0.8 μB on Co), 0; 2/3 at 3.51 Å, none at 5.62 Å and 2/3 at 6.08 Å, +2.6. With each relaxed and with the full k-points, this state lies 14.8 meV per Co below parallel spins. The list leaves out further states, from +7.1 up.", "This order strains the crystal by up to 1.6% and shifts atoms by up to 0.08 Å, which is averaged out in the structure above. Before that averaging, half of Co has 6 Br (2 at 2.39 and 4 at 2.40 Å) and half has 6 Br (4 at 2.40 and 2 at 2.54 Å).", "Band gap (LDA): none, so it is a metal. The density of states at the Fermi level, averaged over about 0.1 eV, is 0.86 per eV per atom. Its spin polarisation is 12%, in favour of the minority spin."], "on_the_method": {"caveats": ["Its ground state is ferrimagnetic by opposed spins, unequal in size or number, on sites that are all alike in the starting structure."]}}, "run_times": {"this_calculation": ["LDA single point, 30 runs: from 3 s (3 atoms, 196 k-points, spin-polarised) to 71 s (12 atoms, 96 k-points, spin-polarised, light settings) on 4 vCPUs (Intel Xeon), summing to 6.5 min.", "LDA relaxation, 3 runs (3 atoms, spin-polarised): from 26 s (756 k-points, 7 steps) to 49 s (756 k-points, 11 steps) on 4 vCPUs (Intel Xeon), summing to 1.9 min.", "LDA relaxation, 7 runs (spin-polarised): from 20 s (3 atoms, 4,608 k-points, 4 steps) to 13 min (6 atoms, 324 k-points, 21 steps) on 16 vCPUs (Intel Xeon), summing to 28 min.", "LDA single point with band energies (6 atoms, 2,304 k-points, bands at 483 k-points, spin-polarised): 2.9 min on 16 vCPUs (Intel Xeon).", "Together these used 8.9 vCPU-hours."]}}